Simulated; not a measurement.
{"formula": "Mg2ScCl6", "space_group": "P-1", "property": "orbital make-up of the electronic states", "method": {"name": "r²SCAN+rVV10, with Löwdin's projections of the states", "program": "our DFT code", "known_error": "In our tests on 61 crystals, our DFT code and VASP agreed within 0.05 eV on a centre and 1 point on a share nine times in ten, but another choice of orbitals often changes a share by 10 to 60% of itself, and typically moves a centre by 0.1 eV, or by 0.3 for an early metal's d and 0.7 for a metal's p."}, "notes": ["Our DFT code projects the states on free atoms' orbitals, made orthogonal by Löwdin's method, and our own script averages over energy, so counts and shares are approximate.", "A shell's centre is the mean energy of the middle 80% of its filled states, over all its element's atoms, and its marks are the means around their 10% and 90% points. Its count includes its share of the bonds, so a formally empty shell has one too.", "Energies are from the valence-band top, and states are counted down to −17 eV. A shell may have gaps between its marks, so its centre is a mean and needn't be a level. Weight in a distant band can pull a mark far out, and the centre too.", "The shares of the highest filled and the lowest empty state are means over any states that are degenerate with them. Those within 0.3 eV can differ, since a flatter band nearby can outweigh that state.", "The rest of the states lies in shells that aren't named, such as most elements' outer s, or in no orbital, as between the atoms. Most metals' empty p shells aren't projected on, so their neighbours' counts and shares take in part of that weight.", "The d shell of Sc is wide enough to take in part of the neighbours' states, so its weight in the filled states can be too high.", "The remaining notes are on the crystal's structure and ground state.", "Without a U, the gap in r²SCAN+rVV10 of a compound with moments on an open d shell can be several times too narrow.", "r²SCAN+rVV10 can choose the wrong magnetic order, or give one to a crystal that really has none."], "caution": "The crystal's structure or ground state is in some doubt; see the notes after the results.", "structure": {"cell": {"a": 7.046, "b": 7.14, "c": 8.611, "alpha": 89.58, "beta": 77.06, "gamma": 74.82}, "sites": [["Mg", "2i", 0.1567, 0.0875, 0.3391], ["Mg", "2i", 0.1653, 0.5825, 0.3299], ["Sc", "2i", 0.4987, 0.7874, 0.0002], ["Cl", "2i", 0.0987, 0.1004, 0.636], ["Cl", "2i", 0.1018, 0.5955, 0.6319], ["Cl", "2i", 0.1913, 0.0817, 0.0432], ["Cl", "2i", 0.24, 0.5658, 0.0328], ["Cl", "2i", 0.4219, 0.7721, 0.3092], ["Cl", "2i", 0.4238, 0.2632, 0.3089]], "relaxed_in": "r²SCAN+rVV10", "starting_structure": "a calculated one from the Alexandria database"}, "values": {"filled_shells": {"Sc 3d": {"electrons_per_atom": 1.6, "centre_eV": -2.9, "lower_mark_eV": -6.9, "upper_mark_eV": -0.1}, "Cl 3p": {"electrons_per_atom": 5.6, "centre_eV": -5.89, "lower_mark_eV": -7.3, "upper_mark_eV": -4.9}}, "shares_within_0.3_eV_of_the_valence_band_top_percent": {"Sc 3d": 86, "Cl 3p": 7, "the rest": 6}, "shares_within_0.3_eV_of_the_conduction_band_bottom_percent": {"Sc 3d": 90, "Cl 3p": 4, "the rest": 6}, "shares_of_the_highest_filled_state_percent": {"Sc 3d": 89, "Cl 3p": 7, "the rest": 4}, "shares_of_the_lowest_empty_state_percent": {"Sc 3d": 92, "Cl 3p": 3, "the rest": 5}, "other_spins_edge_below_the_valence_band_top_eV": 4.37, "other_spins_edge_above_the_conduction_band_bottom_eV": 0.11, "top_and_bottom_have_opposite_spins": false}, "ground_state": {"method": "r²SCAN+rVV10", "program": "our DFT code", "energy_above_hull_meV_per_atom": 25, "magnetic_order": "ferromagnetic", "kind_of_order_is_decided_in_this_method": false}, "notes_on_the_results": {"notes": ["The remaining notes are on the crystal's structure and ground state.", "The crystal's relaxation began in space group C2/m with 9 atoms in the primitive cell, and didn't keep that symmetry.", "The magnetic order is undecided, since the lowest states are too close to rank with confidence."]}, "run_times": {"this_property": ["Our DFT code, r²SCAN+rVV10 single point with density of states (36 atoms, 60 k-points, 252-point k-mesh for the density of states, spin-polarised): 7.3 min on 16 vCPUs (Intel Xeon)."]}}